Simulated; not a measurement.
{"formula": "Tl2HfSe3", "space_group": "P2_1/m", "property": "spin–orbit splittings at the band edges", "method": {"name": "r²SCAN with spin–orbit coupling", "program": "dft", "known_error": "In our tests on 11 semiconductors with no atom heavier than tellurium, r²SCAN's split-off energies were typically 5% under the measured ones (in Carrier and Wei, arXiv:cond-mat/0403409), while its gaps are usually too narrow, and its spin splittings have had only one test against measurement (Sakano et al., arXiv:1205.3005)."}, "notes": ["The bands, and so the gap, were made self-consistent with spin–orbit coupling, with no atom moved.", "The crystal has an inversion, which with time reversal keeps every level twofold, so no band's spins are split.", "The ground state's gap with the coupling is from another run, whose band edges were sought in another way.", "Coordinates of k are in the reciprocal axes of the conventional cell.", "The remaining notes are on the crystal's structure and ground state.", "Without spin–orbit coupling, a narrow gap in r²SCAN+rVV10 of a compound of Sb, Te, Hg or Tl can be too wide as well as too narrow.", "With spin–orbit coupling a gap in r²SCAN+rVV10 is usually too narrow, so it needn't be nearer the real one than the gap without."], "structure": {"cell": {"a": 8.146, "b": 3.882, "c": 10.623, "beta": 97.39}, "sites": [["Tl", "2e", 0.0639, 0.25, 0.1587], ["Tl", "2e", 0.7504, 0.25, 0.5038], ["Hf", "2e", 0.4101, 0.25, 0.8345], ["Se", "2e", 0.1307, 0.25, 0.69], ["Se", "2e", 0.4526, 0.25, 0.2891], ["Se", "2e", 0.6913, 0.25, 0.0139]], "relaxed_in": "r²SCAN+rVV10", "starting_structure": "a measured one from the Crystallography Open Database"}, "values": {"r²SCAN_gap_without_the_coupling_eV": 0.76, "r²SCAN_gap_with_the_coupling_eV": 0.66, "valence_top_at": "zone-boundary point k = (0.5, 0, −0.5)", "conduction_bottom_at": "near k = (0.5, 0.49, −0.5)", "valence_spin_splitting_meV": 0, "valence_spin_splitting_coefficient_α_eV_Å": 0, "conduction_spin_splitting_meV": 0, "conduction_spin_splitting_coefficient_α_eV_Å": 0}, "ground_state": {"method": "r²SCAN+rVV10", "program": "dft", "energy_above_hull_meV_per_atom": 0, "magnetic_order": "none"}, "notes_on_the_results": {"notes": ["Without the coupling, neither edge is a threefold level that lies clear of the other bands, so no split-off energy is given."]}, "run_times": {"this_property": ["r²SCAN single point, 2 runs (12 atoms): 16 s (30 k-points) and 35 s (120 k-points) on 4 vCPUs (AMD EPYC).", "r²SCAN single point with band energies (12 atoms, 72 k-points, bands at 137 k-points): 18 s on 16 vCPUs (AMD EPYC).", "r²SCAN single point with band energies (12 atoms, 72 k-points, bands at 28 k-points): 30 s on 4 vCPUs (AMD EPYC).", "r²SCAN+SOC single point with band energies (12 atoms, 48 k-points, with a search for the band edges over many further k-points): 28 s on 16 vCPUs (AMD EPYC).", "Together these used 18 vCPU-minutes."]}}